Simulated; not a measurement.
{"formula": "HgCdTe2", "space_group": "Pnma", "property": "band gap", "method": {"name": "HSE06, without phonons or spin–orbit coupling, but for the values that name the coupling", "program": "dft", "known_error": "In our tests on 150 semiconductors to which it gave 1 to 4 eV, HSE06 missed the measured gap by 0.3 eV on average, and was up to about 1 eV too narrow in ionic ones."}, "notes": ["The change that spin–orbit coupling makes to the gap is from HSE06 made self-consistent with it.", "HSE06's band edges weren't searched for again with the coupling, so its gap with that may really be narrower.", "In our tests on 16 gaps under 4 eV, HSE06 with the coupling was 0.2 eV narrower than measured on average, and it can be 1 eV narrower in an ionic crystal."], "caution": "The crystal's structure or ground state is in some doubt; see the notes after the results.", "structure": {"cell": {"a": 11.419, "b": 4.554, "c": 12.322}, "sites": [["Hg", "4c", 0.1247, 0.25, 0.1047], ["Cd", "4c", 0.045, 0.25, 0.6333], ["Te", "4c", 0.3547, 0.25, 0.0361], ["Te", "4c", 0.5066, 0.25, 0.6458]], "relaxed_in": "r²SCAN+rVV10", "starting_structure": "a calculated one from the Alexandria database"}, "values": {"band_gap_eV": 1.18, "gap_type": "direct", "valence_top_at": "Γ", "conduction_bottom_at": "Γ", "least_direct_gap_eV": 1.18, "band_gap_with_spin_orbit_eV": 1.03, "least_direct_gap_with_spin_orbit_eV": 1.03}, "ground_state": {"method": "r²SCAN+rVV10", "program": "dft", "energy_above_hull_meV_per_atom": 126, "band_gap_eV": 0.8, "band_gap_with_spin_orbit_eV": 0.69, "magnetic_order": "none"}, "notes_on_the_results": {"notes": ["The remaining notes are on the crystal's structure and ground state.", "Another structure of this formula, one from the Materials Project in space group R3m, lies 122 meV per atom below the crystal.", "The ground state's band edges weren't searched for again with spin–orbit coupling, so its gap with that may be too wide."]}, "run_times": {"this_property": ["HSE06 single point with band energies (16 atoms, 24 k-points, bands at 2 k-points): 44 s on 32 vCPUs (AMD EPYC).", "HSE06 single point (16 atoms, 6 k-points): 18 s on 16 vCPUs (AMD EPYC).", "HSE06+SOC single point (16 atoms, 6 k-points): 52 s on 32 vCPUs (AMD EPYC).", "Together these used 56 vCPU-minutes."]}}